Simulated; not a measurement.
{"what": "the Al 2p, In 3d, Ga 2p and O 1s XPS lines at a defect", "defect": "a vacancy of O", "place": "0.0 Å into the amorphous Al₂O₃ from interface 2, the lower cation-terminated (001) face of In₀.₅Ga₀.₅As under Al₂O₃", "stack": "Al₂O₃ on cation-terminated In₀.₅Ga₀.₅As(001)", "series": ["XPS lines: the O vacancy in a stack of Al₂O₃ on cation-terminated In₀.₅Ga₀.₅As(001), by its depth at interface 2, the lower cation-terminated (001) face of In₀.₅Ga₀.₅As under Al₂O₃"], "model": "The clean cell has 262 atoms and is 11.8 × 11.7 Å in the plane. It repeats 19 Å of In₀.₅Ga₀.₅As and 13 Å of amorphous Al₂O₃, with no vacuum. The cell is a periodic stack of 19 Å of In₀.₅Ga₀.₅As(001), at its own r²SCAN lattice in the plane, and 13 Å of amorphous Al₂O₃, of about 3.2 g/cm³. The alloy is ordered, with In and Ga in alternate planes that are normal to the interface. The channel's two faces have 19 In–O, 14 Ga–O and 2 Ga–H bonds. The film has just enough oxygen to close every shell. The learned potentials NEP89 and PET-MAD melted the film and cooled it over about 140 ps, with restraints that kept the faces' chosen bonds, the layers and a small dipole, and kept it from crystallising. It was chosen from several such quenches for a clean gap and a weak field in the channel, in r²SCAN. r²SCAN made and undid 12 defects in it, to let it settle, and relaxed its atoms and its period. A real interface has many local structures, and this is only one model. The disorder of so small a cell leaves a built-in field of about 0.5 V/nm in the film, in HSE06, which shifts its levels with depth.", "method": "XPS binding energies by ΔSCF in VASP 6.6.1, with plane waves to 420 eV and PAW potentials, in the screened hybrid HSE06, the meta-GGA r²SCAN and the GGA PBEsol, each self-consistent. A binding energy is the total energy with one core electron taken from one atom, less the ground state's, with the atoms held. The valence electrons relax about the hole. The hole is spherical and has no spin, and the other core electrons are frozen, so there are no multiplets, spin–orbit splittings, satellites or widths. The structures were relaxed beforehand in our DFT code's HSE06. The runs have the one k-point (¼, ¼, ¼). The electron leaves the cell, and the hole's periodic images are removed by this study's own solution of Komsa and Pasquarello's model, with the layers' calculated optical permittivities. That leaves a lone hole at its nearest interface, with the thick layer on each side going on for ever, and with any layer of under 8.5 Å between them as it is. No layer has free carriers. The defect has the lowest form that a search found near its site, from starts that were built by rule or proposed by learned potentials. It's named as it was built, and its bonds show what it became. Only a few of the added and near atoms have a hole. Most near ones were picked for a bond to an added atom or for the largest change of their potential in our DFT code, so they aren't typical. Each charge has the spin that a search for lower electronic states found in our DFT code, and keeps it with the hole. Of the charges that stayed at the defect, those given are up to three that HSE06 has lowest as the Fermi level crosses the gap of In₀.₅Ga₀.₅As, with the one at its top, and the neutral one of a bare O vacancy. None under −4 was tried, and those over +4 only for some impurities and added protons. The defect's own images are removed by that model too, with static permittivities, and its cell is lined up with the clean stack at the far atoms. The PAW files are Al_GW, As_GW, Ga_d, H, In_d and O. VASP's warning from BRMIX comes once, as a charged cell's run starts from neutral atoms' densities, and is harmless there. Where mixing didn't settle, a run went on by direct minimisation, and any error from FEXCP is that first try's.", "known_errors": "Against measurements, this study's HSE06 values (r²SCAN's at metals) were off on average by 0.32 eV (28.4%) in 55 shifts of atoms at interfaces or defects (with the right sign in 50 of the 51 of 0.3 eV or more), 0.33 eV (12.1%) in 16 shifts between layers (with the right sign in 16 of the 16 of 0.3 eV or more) and 0.42 eV (42% of a typical shift of 1 eV) in 38 lines counted from another element's or from a metal's Fermi level. Our marks are 25% with nine right signs in ten for each of the first two groups, and 0.5 eV for the third. By those, the first misses. Without GeO₂'s values, whose miss led us to change Ge's PAW file, the first group was 0.29 eV (26.6%) off, and the first misses. 49 more measured values have no calculated one. A measured peak's assignment to a bonding is itself often inferred, and some were measured on another shell, as Ga's and Ge's 3d. Of the shifts in the first two groups, In's 2 were 0.20 eV (41%) off, too small; Ga's 6 were 0.39 eV (55%) off, too small; O's 12 were 0.50 eV (32.1%) off. As a test of the frozen core, HSE06's shifts between gas molecules were set against all-electron ΔSCF in PySCF: Al 2p was, on average over 2 shifts, 0.15 eV (12%) off; In 3d was, in one shift, within 0.01 eV (1%); Ga 2p was, on average over 2 shifts, 0.08 eV (5%) too large; O 1s was, on average over 15 shifts, 0.02 eV (1%) off. In r²SCAN, a cell of twice the area moved six shifts in three clean stacks by up to 0.04 eV (4% of a shift of 1 eV), and a 4 × 4 mesh of k-points by up to 0.01. A shift between two layers includes this model's interface dipole. Its error can only be judged from the band offsets, which have the functional's own error too. In our DFT code's HSE06 its barrier for holes from In₀.₅Ga₀.₅As into amorphous Al₂O₃, as a mean over its interfaces, is 0.50 eV (19%) under one laboratory's measurement. Over this study's defects the size checks average 0.02, 0.03 and 0.07 eV at charges 0, ±1 and ±2 (about 9, 3 and 6% of the initial-state changes), though far-reaching forms have none. At ±3 and ±4, where few have one, the correction for the defect's images averages 0.4 eV (25%). No higher charge has one, so those are the least sure. ", "notes": ["With the defect in charge 0, some of its carriers may lie in one of the stack's own traps, and not on the defect; O175 lies 1.3 Å from its own site in the clean stack; 6 bonds beyond the defect's own atoms have formed or broken, so the changes include a rearrangement of the stack."], "conventions": "A shift is positive where the binding energy is higher, and counts from a layer's mean line in the clean stack: Al 2p and O 1s from that of the amorphous Al₂O₃ and In 3d and Ga 2p from that of the In₀.₅Ga₀.₅As. A mean line is that of the layer's regular inner atoms, with their mean initial state and the mean screening of up to three of them. A shift's initial-state part is that of the core's Kohn–Sham level in the ground state, and its final-state part is the rest, which comes from how the hole is screened. Each binding energy is calculated as a difference from the same line in a gas, and put on an absolute scale by the measured Al 2p at 79.33 eV in Al(C₅H₇O₂)₃ (as given in Schaaf, Lawrence Berkeley Laboratory preprint LBL-4176, 1975, on an old scale that is probably about 0.2 eV low) and O 1s at 539.9 eV in H₂O (as given in Huang, J. Chem. Theory Comput., 20, 7990, 2024). A shift uses no measured value. The valence edge of In₀.₅Ga₀.₅As is its bulk's, at the layer's middle in the clean stack, in each functional's own bands, and a crystal's includes spin–orbit coupling. Its distance from this cell's last filled level is our DFT code's, with r²SCAN's for PBEsol. A measurement from the Fermi level is higher by that level's height over the edge. An IAO charge is an atom's charge in our DFT code's intrinsic atomic orbitals, in HSE06, without the hole. Atoms keep their numbers in the clean stack. A depth counts from the plane that divides two layers, which an interface's own atoms can lie on either side of. Interface 1 is the upper cation-terminated (001) face of In₀.₅Ga₀.₅As under Al₂O₃. Interface 2 is the lower cation-terminated (001) face of In₀.₅Ga₀.₅As under Al₂O₃. Added atoms follow the last. A change is an atom's binding energy with the defect, less its own in the clean stack. Places in Å count from the defect's centre, with z across the layers. A size check is what a cell of twice the area, relaxed again, would add to a line's initial-state part, going by the potential at that atom in our DFT code's HSE06. The values don't include it.", "mean_lines_of_the_clean_stack": [{"line": "In 3d", "layer": "In₀.₅Ga₀.₅As", "inner_atoms": 20, "of_which_a_hole_counts_in_the_mean": 1, "shift_eV": "the zero", "In 3d binding energy from the valence edge of In₀.₅Ga₀.₅As, less that of gaseous InCl₃ from the vacuum, eV": {"HSE06": -9.45, "r²SCAN": -9.23, "PBEsol": -8.98}, "standard_deviation_of_their_initial_state_shifts_in_PBEsol_eV": 0.03, "slope_of_the_layer's_initial_state_shifts_along_z_in_PBEsol_eV_per_nm": 0.04, "part of the line that is screening by the other layers, in the continuum model, eV": 0.02}, {"line": "Ga 2p", "layer": "In₀.₅Ga₀.₅As", "inner_atoms": 20, "of_which_a_hole_counts_in_the_mean": 1, "shift_eV": "the zero", "Ga 2p binding energy from the valence edge of In₀.₅Ga₀.₅As, less that of gaseous GaCl₃ from the vacuum, eV": {"HSE06": -9.54, "r²SCAN": -9.33, "PBEsol": -9.05}, "standard_deviation_of_their_initial_state_shifts_in_PBEsol_eV": 0.04, "slope_of_the_layer's_initial_state_shifts_along_z_in_PBEsol_eV_per_nm": 0.04, "part of the line that is screening by the other layers, in the continuum model, eV": 0.02}, {"line": "Al 2p", "layer": "amorphous Al₂O₃", "inner_atoms": 35, "of_which_a_hole_counts_in_the_mean": 3, "shift_eV": "the zero", "Al 2p binding energy from the valence edge of In₀.₅Ga₀.₅As, eV": {"HSE06": 74.05, "r²SCAN": 74.25, "PBEsol": 74.39}, "standard_deviation_of_their_initial_state_shifts_in_PBEsol_eV": 0.31, "slope_of_the_layer's_initial_state_shifts_along_z_in_PBEsol_eV_per_nm": -0.34, "part of the line that is screening by the other layers, in the continuum model, eV": -0.18}, {"line": "O 1s", "layer": "amorphous Al₂O₃", "inner_atoms": 50, "of_which_a_hole_counts_in_the_mean": 3, "shift_eV": "the zero", "O 1s binding energy from the valence edge of In₀.₅Ga₀.₅As, eV": {"HSE06": 530.66, "r²SCAN": 530.93, "PBEsol": 531.13}, "standard_deviation_of_their_initial_state_shifts_in_PBEsol_eV": 0.35, "slope_of_the_layer's_initial_state_shifts_along_z_in_PBEsol_eV_per_nm": -0.34}], "the_same_atoms_in_the_clean_stack": [{"atom": "Al140", "place": "1.8 Å into the amorphous Al₂O₃ from interface 2", "bonds_angstrom": {"O178": 1.79, "O169": 1.806, "O128": 1.81, "O175": 1.861, "O123": 1.957}, "iao_charge": 1.31, "Al 2p shift, eV": {"HSE06": -0.8, "r²SCAN": -0.78}, "parts_of_PBEsol's_shift_eV": {"initial_state": -0.53}}, {"atom": "In3", "place": "0.5 Å into the In₀.₅Ga₀.₅As from interface 2", "bonds_angstrom": {"O123": 2.049, "O128": 2.184, "As14": 2.621, "As11": 2.658}, "In 3d shift, eV": {"HSE06": 0.31, "r²SCAN": 0.27, "PBEsol": 0.2}, "parts_of_PBEsol's_shift_eV": {"initial_state": -0.18, "final_state": 0.38}}, {"atom": "Ga8", "place": "1.1 Å into the In₀.₅Ga₀.₅As from interface 2", "bonds_angstrom": {"O128": 1.843, "O120": 1.857, "As16": 2.419, "As15": 2.482}, "iao_charge": 0.67, "Ga 2p shift, eV": {"HSE06": -0.42, "r²SCAN": -0.42, "PBEsol": -0.42}, "parts_of_PBEsol's_shift_eV": {"initial_state": -1.0, "final_state": 0.58}}, {"atom": "O118", "place": "0.1 Å into the amorphous Al₂O₃ from interface 2", "bonds_angstrom": {"Al197": 1.745, "Ga2": 1.856}, "bond_angles_degrees": [111], "iao_charge": -0.88, "O 1s shift, eV": {"HSE06": -1.63, "r²SCAN": -1.64, "PBEsol": -1.56}, "parts_of_PBEsol's_shift_eV": {"initial_state": -0.28, "final_state": -1.28}}, {"atom": "O175", "place": "1.7 Å into the amorphous Al₂O₃ from interface 2", "bonds_angstrom": {"Al220": 1.716, "Al221": 1.812, "Al140": 1.861}, "bond_angles_degrees": [98, 113, 137], "iao_charge": -0.92, "O 1s shift, eV": {"HSE06": -1.15, "r²SCAN": -1.15, "PBEsol": -1.09}, "parts_of_PBEsol's_shift_eV": {"initial_state": -0.9}}], "with_the_defect": [{"charge": "+2", "net_spin_moment_mu_B": 0, "place": "at interface 2", "new_bonds_angstrom": {"In3–O118": 2.15, "Ga8–O175": 1.85, "Al220–O228": 1.89}, "broken_bonds_angstrom": {"O175–Al221": 3.1}, "atoms_with_a_hole": [{"atom": "Al140", "which": "1.9 Å from the defect's centre", "place": "1.9 Å into the amorphous Al₂O₃ from interface 2", "bonds_angstrom": {"O175": 1.713, "O178": 1.752, "O169": 1.778, "O123": 1.811}, "iao_charge": 1.35, "Al 2p shift, eV": {"HSE06": 0.3, "r²SCAN": 0.27}, "parts_of_PBEsol's_shift_eV": {"initial_state": 0.42, "final_state": -0.18}, "change_eV": {"HSE06": 1.11, "r²SCAN": 1.05}, "parts_of_PBEsol's_change_eV": {"final_state": 0.05}, "size_check_eV": 0.04}, {"atom": "In3", "which": "3.1 Å from the defect's centre", "place": "0.6 Å into the In₀.₅Ga₀.₅As from interface 2", "bonds_angstrom": {"O118": 2.148, "O123": 2.209, "As14": 2.581, "As11": 2.61}, "iao_charge": 0.76, "In 3d shift, eV": {"HSE06": 1.05, "r²SCAN": 0.97, "PBEsol": 0.81}, "parts_of_PBEsol's_shift_eV": {"final_state": 0.32}, "change_eV": {"HSE06": 0.73, "r²SCAN": 0.7, "PBEsol": 0.6}, "parts_of_PBEsol's_change_eV": {"initial_state": 0.67, "final_state": -0.07}, "size_check_eV": 0.08}, {"atom": "Ga8", "which": "1.9 Å from the defect's centre", "place": "0.9 Å into the In₀.₅Ga₀.₅As from interface 2", "bonds_angstrom": {"O120": 1.844, "O175": 1.846, "As16": 2.425, "As15": 2.46}, "Ga 2p shift, eV": {"HSE06": 0.03, "r²SCAN": 0.02, "PBEsol": -0.04}, "parts_of_PBEsol's_shift_eV": {"initial_state": -0.6}, "change_eV": {"HSE06": 0.45, "r²SCAN": 0.44, "PBEsol": 0.37}, "parts_of_PBEsol's_change_eV": {"initial_state": 0.4, "final_state": -0.03}, "size_check_eV": 0.03}, {"atom": "O118", "which": "5.0 Å from the defect's centre", "place": "0.2 Å into the amorphous Al₂O₃ from interface 2", "bonds_angstrom": {"Al197": 1.807, "Ga2": 1.968, "In3": 2.148}, "bond_angles_degrees": [109, 122, 127], "iao_charge": -0.82, "O 1s shift, eV": {"r²SCAN": -0.32, "PBEsol": -0.36}, "parts_of_PBEsol's_shift_eV": {"initial_state": 1.1, "final_state": -1.46}, "change_eV": {"HSE06": 1.37, "r²SCAN": 1.32}, "parts_of_PBEsol's_change_eV": {"initial_state": 1.38}}, {"atom": "O175", "which": "1.5 Å from the defect's centre", "place": "0.9 Å into the amorphous Al₂O₃ from interface 2", "bonds_angstrom": {"Al140": 1.713, "Ga8": 1.846, "Al220": 2.114}, "bond_angles_degrees": [93, 130, 137], "O 1s shift, eV": {"r²SCAN": -0.53, "PBEsol": -0.52}, "parts_of_PBEsol's_shift_eV": {"initial_state": 0.34, "final_state": -0.86}, "change_eV": {"HSE06": 0.66, "r²SCAN": 0.61, "PBEsol": 0.57}, "parts_of_PBEsol's_change_eV": {"initial_state": 1.24, "final_state": -0.67}, "size_check_eV": 0.06}], "near_atoms_angstrom": {"O175": [-1.06, 0.7, -0.86], "Ga8": [-1.27, 1.02], "Al140": [-0.18, -0.39, -1.85], "O123": [1.11, -1.53, -1.28], "In3": [1.96, -2.33, 0.6], "As16": [0.45, 2.41, 1.96], "O178": [0.53, 0.65, -3.07], "As15": [-2.45, -0.88, 1.96], "O169": [-1.51, -1.19, -2.72], "O120": [-2.61, 2.16, 0.4], "Al220": [-2.52, 2.14, -1.38], "O251": [1.3, 3.01, -1.51], "Al144": [1.86, 1.71, -2.62], "In19": [1.85, 0.81, 3.48], "Al225": [1.76, -2.49, -2.63], "O119": [3.59, 2.0, 0.02], "O260": [-1.32, 3.13, -2.31], "O118": [2.88, -4.13]}, "PBEsol's initial-state changes of the near atoms' lines, with no hole, eV": {"O175 1s": 1.24, "Ga8 2p": 0.4, "O123 1s": 1.38, "In3 3d": 0.67, "As16 3d": 0.47, "O178 1s": 0.82, "As15 3d": 0.36, "O169 1s": 1.55, "O120 1s": 0.18, "Al220 2p": 1.2, "O251 1s": 0.36, "Al144 2p": 0.53, "In19 3d": 0.36, "Al225 2p": 1.14, "O119 1s": 0.37, "O260 1s": 0.45}}, {"charge": "0", "net_spin_moment_mu_B": 0, "place": "at interface 2", "new_bonds_angstrom": {"In3–O118": 2.14, "Ga8–O175": 1.88, "O165–Al213": 1.98, "Al218–O254": 1.98, "Al220–O228": 1.89}, "broken_bonds_angstrom": {"O132–Al152": 2.64, "O175–Al221": 3.1, "Al206–O254": 2.43}, "atoms_with_a_hole": [{"atom": "Al140", "which": "1.8 Å from the defect's centre", "place": "1.8 Å into the amorphous Al₂O₃ from interface 2", "bonds_angstrom": {"O175": 1.713, "O178": 1.766, "O169": 1.776, "O123": 1.802}, "iao_charge": 1.35, "parts_of_PBEsol's_shift_eV": {"initial_state": 0.07, "final_state": -0.18}, "parts_of_PBEsol's_change_eV": {"initial_state": 0.6, "final_state": 0.04}}, {"atom": "In3", "which": "3.1 Å from the defect's centre", "place": "0.6 Å into the In₀.₅Ga₀.₅As from interface 2", "bonds_angstrom": {"O118": 2.142, "O123": 2.213, "As14": 2.574, "As11": 2.613}, "parts_of_PBEsol's_shift_eV": {"initial_state": 0.08, "final_state": 0.35}, "parts_of_PBEsol's_change_eV": {"final_state": -0.03}}, {"atom": "Ga8", "which": "1.9 Å from the defect's centre", "place": "1.0 Å into the In₀.₅Ga₀.₅As from interface 2", "bonds_angstrom": {"O120": 1.852, "O175": 1.877, "As15": 2.429, "As16": 2.439}, "iao_charge": 0.6, "Ga 2p shift, eV": {"r²SCAN": -0.6}, "parts_of_PBEsol's_shift_eV": {"initial_state": -1.11, "final_state": 0.55}, "parts_of_PBEsol's_change_eV": {"final_state": -0.03}}, {"atom": "O118", "which": "5.0 Å from the defect's centre", "place": "0.1 Å into the amorphous Al₂O₃ from interface 2", "bonds_angstrom": {"Al197": 1.797, "Ga2": 1.997, "In3": 2.142}, "bond_angles_degrees": [112, 121, 124], "parts_of_PBEsol's_shift_eV": {"initial_state": 0.73, "final_state": -1.44}, "parts_of_PBEsol's_change_eV": {"initial_state": 1.01}}, {"atom": "O175", "which": "1.4 Å from the defect's centre", "place": "0.8 Å into the amorphous Al₂O₃ from interface 2", "bonds_angstrom": {"Al140": 1.713, "Ga8": 1.877, "Al220": 2.113}, "bond_angles_degrees": [92, 129, 139], "iao_charge": -0.86, "parts_of_PBEsol's_shift_eV": {"initial_state": -0.07}, "parts_of_PBEsol's_change_eV": {"final_state": -0.68}}], "near_atoms_angstrom": {"O175": [-1.01, 0.65, -0.8], "Al140": [-0.42, -1.79], "Ga8": [-1.3, 1.0, 1.02], "O123": [1.19, -1.55, -1.27], "In3": [1.95, -2.35, 0.65], "O178": [0.57, 0.61, -3.05], "As16": [0.4, 2.48, 1.96], "O169": [-1.4, -1.25, -2.7], "As15": [-2.63, -0.81, 1.95], "O120": [-2.54, 2.21, 0.39], "Al220": [-2.46, 2.08, -1.37], "O251": [1.35, 2.97, -1.53], "Al144": [1.88, 1.68, -2.62], "In19": [1.77, 0.91, 3.49], "O260": [-1.25, 3.01, -2.36], "As11": [3.37, -0.72, 2.11], "Al225": [1.84, -2.52, -2.62], "O118": [2.88, -4.12]}, "PBEsol's initial-state changes of the near atoms' lines, with no hole, eV": {"Al140 2p": 0.6, "As16 3d": 0.0, "O251 1s": -0.01, "In19 3d": -0.05, "As11 3d": -0.01}}], "agreement_of_the_functionals_on_the_changes": {"margin": 0.1, "all methods": {"on_each_atom's_sign": {"agree": 10, "disagree": 0}, "on_each_pair's_order": {"agree": 41, "disagree": 0, "too_close_to_tell": 4}}, "r²SCAN against HSE06": {"on_each_atom's_sign": {"agree": 10, "disagree": 0}, "on_each_pair's_order": {"agree": 42, "disagree": 0, "too_close_to_tell": 3}, "mean_difference": -0.018, "mean_absolute_difference_as_percent_of_the_mean_size": 4.1, "mean_absolute_difference_in_changes_between_atoms_as_percent_of_their_mean_size": 6.2}, "PBEsol against HSE06": {"on_each_atom's_sign": {"agree": 10, "disagree": 0}, "on_each_pair's_order": {"agree": 41, "disagree": 0, "too_close_to_tell": 4}, "mean_difference": -0.048, "mean_absolute_difference_as_percent_of_the_mean_size": 11.3, "mean_absolute_difference_in_changes_between_atoms_as_percent_of_their_mean_size": 16.9}}, "median minutes for one hole on 32 CPUs, with each functional starting from the last one's orbitals": {"PBEsol": 6.1, "r²SCAN": 7.8, "HSE06": 49.0}, "run_times": ["single points of the ground state in VASP, in PBEsol, then r²SCAN, then HSE06, 3 runs (261 to 262 atoms): 3,461 to 5,646 s each on 32 vCPUs (AMD EPYC, Intel Xeon).", "single points with a core hole in VASP, in PBEsol, then r²SCAN, then HSE06, 23 runs (261 to 262 atoms): 2,588 to 5,066 s each on 32 vCPUs (AMD EPYC, Intel Xeon)."]}